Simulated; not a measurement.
{"formula": "CuAuGa2", "space_group": "Imm2", "property": "plasma frequency and Fermi velocity", "method": {"name": "r²SCAN", "program": "The DFT code and BoltzTraP2 26.3.1", "known_error": "In our tests on 28 metals, its plasma frequencies missed the measured ones by 13% in the median and were mostly too high, most of all in the magnets Fe and FeSn, at 1.7 and 2.6 times the measured."}, "notes": ["BoltzTraP2 interpolated the bands from 1319 irreducible k-points. The sums over the Fermi surface are at 300 K, without spin–orbit coupling. The plasma frequency is Drude's, unscreened. All electrons are taken to have one mean free path λ, which isn't calculated. Correlations that make electrons heavier are left out."], "structure": {"cell": {"a": 3.121, "b": 6.505, "c": 6.32}, "sites": [["Cu", "2a", 0, 0, 0], ["Au", "2b", 0, 0.5, 0.1358], ["Ga", "4d", 0, 0.3064, 0.756]], "relaxed_in": "r²SCAN", "starting_structure": "a calculated one from the Alexandria database"}, "values": {"plasma_frequency_eV": 5.97, "rms_fermi_velocity_1e5_m_per_s": 9.25, "resistivity_times_mean_free_path_1e-16_ohm_m2": 13.8, "lowest_plasma_frequency_eV": 5.48, "highest_plasma_frequency_eV": 6.21, "resistivity_times_mean_free_path_along_best_axis_1e-16_ohm_m2": 12.8, "resistivity_times_mean_free_path_along_worst_axis_1e-16_ohm_m2": 16.0}, "ground_state": {"method": "r²SCAN", "program": "dft", "energy_above_hull_meV_per_atom": 111, "magnetic_order": "none"}, "notes_on_the_results": {"notes": ["The plasma frequency is 6.21 eV along c, 6.18 along b and 5.48 along a, with a root mean square of 5.97. On their own k-mesh, these sums have 0.26 states per eV and atom at the Fermi level.", "The resistivity times λ is 12.8 × 10⁻¹⁶ Ω m² along c, 13.1 along b and 16.0 along a, with a harmonic mean of 13.8."]}, "run_times": {"this_property": ["r²SCAN single point with band energies, 4 runs (4 atoms, 800 k-points): from 17 s (bands at 320 k-points) to 48 s (bands at 612 k-points) on 4 vCPUs, summing to 2.2 min.", "r²SCAN single point with band energies (4 atoms, 800 k-points, bands at 1,319 k-points): 16 s on 16 vCPUs (Intel Xeon).", "BoltzTraP2, band interpolation and Boltzmann transport, 3 runs (4 atoms, 4 bands): from 9 s (192 irreducible k-points) to 14 s (1,319 irreducible k-points) on 4 vCPUs (AMD EPYC), summing to 33 s.", "Together these used 15 vCPU-minutes."]}}